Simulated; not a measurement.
{"series": "BNB*, on the clean faces of conductors", "what_changes": "the face", "about": "These values are gathered from the members' own records, and the series may have further members that aren't given here. A pair of members is compared in the methods that have both. The methods disagree on it if two put it in opposite orders, each by more than any stated margin, and it's otherwise too close to tell if one is within that margin. Signs are counted likewise. A percentage is null where the mean size is within the margin. Agreement between methods doesn't show that they're right.", "quantities": [{"quantity": "the energy of 2 BH3(g) + NH3(g) → BNB* + 4.5 H2(g), in eV", "methods_and_checks": ["Plane-wave PAW DFT. rev-vdW-DF2 made the structures and vibrations, from starts that learned potentials proposed, and r²SCAN+rVV10, optB88-vdW and RPBE are single points on those structures. optB88-vdW is close kin to rev-vdW-DF2, so their agreement shows little, and RPBE has no dispersion, so it binds large fragments too weakly. A star marks what is adsorbed. Each fragment is alone in its cell on a clean face, where a film that grows is crowded and rough. Energies are electronic, with no zero-point energy unless they say so. Against 9 binding energies of H, O and small molecules on Ru, Rh and Ir, derived from measurements, the mean absolute error was 0.33 eV (29% of the mean size) in rev-vdW-DF2, 0.49 (43%) in r²SCAN+rVV10, 0.33 (29%) in optB88-vdW and 0.29 (25%) in RPBE. In rev-vdW-DF2, all of them were too strong. RPBE's error is mostly that of NH₃ and two alkanes, which it binds too weakly or not at all. In rev-vdW-DF2, 7 differences between them of over 0.2 eV (0.61 on average) were 25% off, and 100% had the right sign. So rev-vdW-DF2 missed our pass mark (0.2 eV and 25%, with differences under 50% off and 85% right in sign). Trends between faces are barely tested. No measured case had a halogen, a precursor or a large ligand, or was on Mo or a compound. No measured case had B, Si, P, a bare cluster or a C–C scission, and the error in an energy of formation grows with each atom."], "members": [{"member": "Ir(111)", "rev-vdW-DF2": -2.99, "r²SCAN+rVV10": -3.09, "optB88-vdW": -2.74, "RPBE": -2.09}, {"member": "Ir(211)", "rev-vdW-DF2": -3.62, "r²SCAN+rVV10": -3.77, "optB88-vdW": -3.34, "RPBE": -2.66}, {"member": "Mo(110)", "rev-vdW-DF2": -3.46, "r²SCAN+rVV10": -3.54, "optB88-vdW": -3.27, "RPBE": -2.61}, {"member": "Mo(321)", "rev-vdW-DF2": -3.59, "r²SCAN+rVV10": -3.66, "optB88-vdW": -3.26, "RPBE": -2.61}, {"member": "Ru(0001)", "rev-vdW-DF2": -3.01, "r²SCAN+rVV10": -3.04, "optB88-vdW": -2.78, "RPBE": -2.07}, {"member": "Ru(10-15)", "rev-vdW-DF2": -4.0, "r²SCAN+rVV10": -4.14, "optB88-vdW": -3.62, "RPBE": -2.99}], "agreement": {"margin": 0.05, "all methods but RPBE": {"on_each_member's_sign": {"agree": 6, "disagree": 0}, "on_each_pair's_order": {"agree": 12, "disagree": 0, "too_close_to_tell": 3}}, "all methods": {"on_each_member's_sign": {"agree": 6, "disagree": 0}, "on_each_pair's_order": {"agree": 11, "disagree": 0, "too_close_to_tell": 4}}, "r²SCAN+rVV10 against rev-vdW-DF2": {"on_each_member's_sign": {"agree": 6, "disagree": 0}, "on_each_pair's_order": {"agree": 13, "disagree": 0, "too_close_to_tell": 2}, "mean_difference": -0.095, "mean_absolute_difference_as_percent_of_the_mean_size": 2.8, "mean_absolute_difference_in_changes_between_members_as_percent_of_their_mean_size": 11.8}, "optB88-vdW against rev-vdW-DF2": {"on_each_member's_sign": {"agree": 6, "disagree": 0}, "on_each_pair's_order": {"agree": 12, "disagree": 0, "too_close_to_tell": 3}, "mean_difference": 0.277, "mean_absolute_difference_as_percent_of_the_mean_size": 8.0, "mean_absolute_difference_in_changes_between_members_as_percent_of_their_mean_size": 18.3}, "RPBE against rev-vdW-DF2": {"on_each_member's_sign": {"agree": 6, "disagree": 0}, "on_each_pair's_order": {"agree": 11, "disagree": 0, "too_close_to_tell": 4}, "mean_difference": 0.94, "mean_absolute_difference_as_percent_of_the_mean_size": 27.3, "mean_absolute_difference_in_changes_between_members_as_percent_of_their_mean_size": 15.1}}}]}